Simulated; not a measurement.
{"title": "Diffusion of In through W₂C, by W vacancies", "series": ["Guests in W₂C, on the W site", "In in conducting carbides, on a metal's site"], "method": "Plane-wave PAW DFT in our DFT code, in a neutral periodic cell of the ideal crystal, of fixed size, at 0 K, with no zero-point energy or spin–orbit coupling. The learned potential PET-OMat-S 1.0 proposed starting structures, and gives none of the values. r²SCAN relaxed them with quicker settings: a 2×2×2 k-mesh, a smearing of 0.2 eV, coarser grids, larger cores for a host's late metals, and plane waves that fade out around 390 eV. r²SCAN's energies are single points at those structures, on a 6×6×6 mesh (interpolated from a coarser one) with that cutoff at 390 eV and a search for lower electronic and magnetic states, and are extrapolated from a smearing of 0.1 eV to none. PBEsol, RPBE and optB86b-vdW gave single points on the coarse mesh, with spin only where r²SCAN has moments and with those structures stretched to each one's own lattice, and take r²SCAN's correction for the mesh.", "search": "The potential found 29 forms and tried 108 paths between them. r²SCAN then made 26 relaxations, screened the saddles that could matter by single points, and made 27 climbing-image elastic bands, from bent starts. No saddle's vibrations were calculated. The search allows one vacancy, within 5.3 Å of the guest, and at most one host atom on a wrong site, so it leaves out clusters of vacancies. This is diffusion through the perfect lattice, while in a real film grain boundaries are often much faster.", "definitions": "The migration barrier is the highest saddle of the lowest path found on which the guest can travel without end, over the defect's lowest form. The pair has to travel as a whole, so the vacancy must also get round the guest, or leave it and come back. A binding energy is positive where the two attract. The activation energies are the highest saddle over the lone guest on its site, with and without the cost of making the vacancy, and hold at low temperature while few guests are paired. But where a vacancy costs less than the binding energy, most guests on these sites are paired in equilibrium, so the one with equilibrium vacancies counts from the pair, and equals the migration barrier. Clusters aren't allowed for. A guest that prefers another sort of site has to pay that difference too. A removed host atom goes to a reservoir at either of two limits. Each is where the host meets that pure element (body-centred cubic W; diamond) or, if that comes first, where the other element's vacancies cost nothing. Each method has its own limits, which are named as in r²SCAN. These are outer bounds, which ignore antisites, the host's other compounds and any that the guest would form. A relaxation volume is by how much the defect would swell the crystal at a fixed shape (which the bulk modulus also assumes), and directions are on the conventional cell's three axes.", "known_errors": "Against measurements, the main method's activation energies with equilibrium vacancies, taken at a pure element's chemical potential or midway between the two and not at these records' narrower limits, were 51% off on average (2.25 eV, and at worst 101% too high, for Mo in MoSi₂) for 10 cases in TiC, ZrC, NbC, NiAl, MoSi₂, TiSi₂, CoSi₂ and TiN, and 9 were too high. That misses our mark for the values. The other functionals erred alike. The cell's size and the search's limits explain a part. The rest, which wasn't tested, is probably that real samples are off stoichiometry, and diffuse by clusters of defects or along boundaries. So diffusion in a real film may be many decades faster. The barrier wasn't checked apart from the other terms. In tests, a final mesh 1.6 times as dense moved 9 barriers by 0.01 eV on average (0.4% of their size, and 0.03 eV at most), and 21 vacancies' formation energies by 0.03 eV on average (1.4% of their size, and 0.13 eV at most). Cells of twice the size moved 14 barriers by 0.09 eV on average (3.0% of their size, and 0.39 eV at most), and 12 vacancies' formation energies by 0.07 eV on average (2.3% of their size, and 0.29 eV at most). VASP in our DFT code's place moved 7 barriers by 0.01 eV on average (0.3% of their size, and 0.02 eV at most), and 4 vacancies' formation energies by 0.01 eV on average (0.3% of their size, and 0.02 eV at most). The search can miss a lower path or form. Of 53 routes that a test searched again, twice as hard and with other potentials, 4 ended with a saddle or a resting form over 0.1 eV lower, and 2 with one that much higher, by up to 23% of the barrier. Binding energies are less sure in proportion. The denser mesh moved 7 of them by 0.03 eV on average (9% of their size, and 0.06 eV at most), and the larger cells moved 10 by 0.04 eV (10%, and 0.14 eV at most).", "doubts": ["Some of these results are doubtful; see the notes after them."], "host": {"name": "W₂C", "structure": "ε-Fe₂N type, a hexagonal metal with half its octahedral holes filled", "space_group": "P-31m (162)", "r²SCAN lattice constants, Å": [5.226, 5.226, 4.745], "r²SCAN bulk modulus, GPa": 352, "supercell": "108 sites, at least 11.48 Å from their images", "formation energy, eV per atom": {"r²SCAN": -0.03, "PBEsol": -0.08, "RPBE": -0.05, "optB86b-vdW": -0.07}, "r²SCAN mean Bader charges, e": {"W": 0.89, "C": -1.78}, "r²SCAN chemical potentials, in eV from the pure elements'": {"W-rich": {"W": 0.0, "C": -0.08}, "C-rich": {"W": -0.04, "C": 0.0}}}, "values": {"migration barrier, eV": {"r²SCAN": 3.63, "PBEsol": 3.74, "RPBE": 3.6, "optB86b-vdW": 3.63}, "vacancy's formation energy, eV": {"against pure W": {"r²SCAN": 1.42, "PBEsol": 1.89, "RPBE": 1.39, "optB86b-vdW": 1.73}, "W-rich": {"r²SCAN": 1.42, "PBEsol": 1.87, "RPBE": 1.37, "optB86b-vdW": 1.7}, "C-rich": {"r²SCAN": 1.38, "PBEsol": 1.76, "RPBE": 1.31, "optB86b-vdW": 1.63}}, "activation energy with equilibrium vacancies, eV": {"W-rich": {"r²SCAN": 4.15, "PBEsol": 4.75, "RPBE": 4.08, "optB86b-vdW": 4.41}, "C-rich": {"r²SCAN": 4.11, "PBEsol": 4.64, "RPBE": 4.02, "optB86b-vdW": 4.33}}, "binding energy of the lowest pair, eV": {"r²SCAN": 0.89, "PBEsol": 0.86, "RPBE": 0.89, "optB86b-vdW": 0.92}, "activation energy at a fixed concentration of vacancies, eV": {"r²SCAN": 2.73, "PBEsol": 2.88, "RPBE": 2.71, "optB86b-vdW": 2.71}, "r²SCAN binding energy of a pair 5.17 Å apart, partly with the quicker settings, eV": 0.01, "the path's highest hop that moves the guest": {"in which": "an atom of W moves 3.03 Å and the guest moves 1.4 Å", "its top over the lowest pair, eV": {"r²SCAN": 3.63, "PBEsol": 3.74, "RPBE": 3.6, "optB86b-vdW": 3.63}}, "directions": "That barrier is for travel within the (0 0 1) plane or any equivalent. A vacancy that goes further than 5.3 Å from the guest wasn't tried, and might open more directions at that barrier.", "migration barrier in all three dimensions (an upper bound), eV": {"r²SCAN": 3.9, "PBEsol": 3.92, "RPBE": 3.87, "optB86b-vdW": 3.86}, "agreement": "r²SCAN, PBEsol, RPBE and optB86b-vdW put the migration barrier from 3.60 to 3.74 eV, a spread of 4% of r²SCAN's value."}, "rates": {"about": "Each is log₁₀ of a rate in s⁻¹, as ν exp(−E/kT) with that functional's energy. ν is 2.9 THz, the frequency in a sine-shaped well of the limiting hop's r²SCAN height, length and mass. That leaves out the entropy and the number of equivalent hops, which can add two or more decades, and an error of 0.1 eV is 0.75 decades at 400 °C.", "one pair's passages over the highest saddle": {"100 °C": {"r²SCAN": -36.5, "PBEsol": -38.0, "RPBE": -36.1, "optB86b-vdW": -36.6}, "400 °C": {"r²SCAN": -14.7, "PBEsol": -15.5, "RPBE": -14.5, "optB86b-vdW": -14.7}, "800 °C": {"r²SCAN": -4.6, "PBEsol": -5.1, "RPBE": -4.4, "optB86b-vdW": -4.6}}}, "the lowest form, in r²SCAN": {"form": "The guest lies off the sites, 0.99 Å from the nearest. Empty or shared sites: W (1.0 Å from the guest), C (1.6 Å from the guest), W (1.9 Å from the guest). An atom of C (3.0 Å from the guest) lies off the sites, 2.03 Å from an atom of W.", "guest's nearest atoms' distances, Å": {"C": [2.55, 2.98, 3.02, 3.13], "W": [2.73, 2.77, 2.8, 2.82, 3.15, 3.17]}, "guest's Bader charge, e": 0.36, "guest's Bader volume, Å³": 18.2, "guest's moment, μB": 0.0, "relaxation volume, Å³": 1.1, "atoms around the guest (x y z from it, Å)": "C 0.29 -1.54 2.01; W -1.54 1.58 -1.61; W 2.15 1.58 0.73; W 2.10 -1.62 0.92; W -1.57 -1.63 -1.68; C 0.27 1.43 -2.60; C -2.32 0.00 1.94; C 0.25 -1.52 -2.72; W -0.60 3.02 0.68; W -0.55 -3.02 0.79; W 1.15 -0.10 3.23; W 1.10 2.94 -1.52; C 2.86 0.01 2.00"}, "the highest saddle, in r²SCAN": {"on a hop in which": "an atom of W moves 3.03 Å and the guest moves 1.4 Å", "guest's nearest atoms' distances, Å": {"C": [2.17, 2.31, 2.51], "W": [2.74]}, "guest's Bader charge, e": 0.8, "guest's Bader volume, Å³": 14.4, "guest's moment, μB": 0.01, "relaxation volume, Å³": 3.6, "atoms around the guest (x y z from it, Å)": "C -1.30 -1.53 0.84; C 1.52 0.11 -1.75; C -1.19 1.55 -1.57; W 0.63 1.70 2.06; W -2.13 0.06 1.90; W 2.36 1.59 -0.44; W -0.28 -2.92 -0.32; W 2.51 -1.42 -0.70; W 1.74 -1.99 1.61; W -0.36 3.08 -0.41; W 0.60 -1.40 -2.86; C 1.39 -0.12 2.92; W 0.54 1.61 -2.80; W -2.94 1.59 -0.42; W -3.04 -1.49 -0.38; C 1.43 3.09 0.72; W -2.06 0.13 -2.82"}, "path": {"about": "Energies here are r²SCAN's with the quicker settings, over form A, which is the lowest with the final ones. These hops can be repeated without end, and each round advances the guest by 2.61 Å along [1 0 0] on average.", "forms": {"A": {"energy, eV": 0.0, "form": "The guest lies off the sites, 0.99 Å from the nearest. Empty or shared sites: W (1.0 Å from the guest), C (1.6 Å from the guest), W (1.9 Å from the guest). An atom of C (3.0 Å from the guest) lies off the sites, 2.03 Å from an atom of W."}, "B": {"energy, eV": 0.27, "form": "The guest lies off the sites, 1.51 Å from the nearest. Empty sites: W (1.5 Å from the guest), W (1.5 Å from the guest)."}, "C": {"energy, eV": 0.88, "form": "The guest is on a site of W, 0.2 Å from its centre. Empty site: W (5.1 Å from the guest)."}, "D": {"energy, eV": 0.8, "form": "The guest is on a site of W, 0.28 Å from its centre. Empty site: W (2.8 Å from the guest)."}, "E": {"energy, eV": 0.78, "form": "The guest is on a site of W, 0.53 Å from its centre. Empty site: W (2.6 Å from the guest)."}, "F": {"energy, eV": 0.39, "form": "The guest lies off the sites, 1.44 Å from the nearest. Empty sites: W (1.4 Å from the guest), W (1.5 Å from the guest)."}}, "hops": [{"from": "A", "to": "B", "in which": "an atom of C moves 2.2 Å", "top, eV": 2.02}, {"from": "B", "to": "C", "in which": "an atom of W moves 3.03 Å and the guest moves 1.4 Å", "top, eV": 3.65}, {"from": "C", "to": "D", "in which": "an atom of W moves 2.81 Å", "top, eV": 2.92}, {"from": "D", "to": "E", "in which": "the guest moves 2.37 Å", "top, eV": 1.18}, {"from": "E", "to": "F", "in which": "an atom of W moves 3.06 Å", "top, eV": 3.55}, {"from": "F", "to": "E", "in which": "an atom of W moves 3.06 Å", "top, eV": 3.55}, {"from": "E", "to": "D", "in which": "the guest moves 2.37 Å", "top, eV": 1.18}, {"from": "D", "to": "C", "in which": "an atom of W moves 2.81 Å", "top, eV": 2.92}, {"from": "C", "to": "B", "in which": "an atom of W moves 3.03 Å and the guest moves 1.4 Å", "top, eV": 3.65}, {"from": "B", "to": "A", "in which": "an atom of C moves 2.2 Å", "top, eV": 2.02}]}, "notes_on_the_results": {"doubts": ["The host's atoms are arranged otherwise in the lowest pair than round the lone vacancy. The other methods take r²SCAN's choice for each, which may itself make their binding energies differ."]}, "run_times": ["r²SCAN relaxation of the perfect supercell, in our DFT code (108 atoms): 67 s on 16 vCPUs (AMD EPYC).", "r²SCAN single points at the full cutoff, on the fine mesh with a search for lower electronic states, and on the coarse mesh, in our DFT code, 2 runs (107 to 108 atoms): 390 to 398 s each on 32 vCPUs (AMD EPYC, Intel Xeon).", "single points in PBEsol, RPBE, optB86b-vdW, in our DFT code, 2 runs (107 to 108 atoms): 149 to 164 s each on 8 vCPUs (AMD EPYC).", "relaxations of a reference crystal or molecule in each functional, in our DFT code, 8 runs (1 to 9 atoms): 4 to 70 s each on 8 vCPUs (AMD EPYC).", "a search for forms and paths with the learned potential PET-OMat-S 1.0, which only proposes structures (107 atoms): 1,345 s on 8 vCPUs (AMD EPYC).", "a stretch of the search for the lowest path, which is many r²SCAN relaxations and elastic bands, in our DFT code (107 atoms): 506 s on one H100.", "r²SCAN single points at the full cutoff, on the fine mesh with a search for lower electronic states, and on the coarse mesh, in our DFT code, 6 runs (107 to 108 atoms): 28 to 40 s each on one H100.", "single points in PBEsol, RPBE, optB86b-vdW, in our DFT code, 2 runs (107 to 108 atoms): 10 to 58 s each on one H100.", "a search for single sites' forms with the learned potential PET-OMat-S 1.0, which only proposes structures, 2 runs (107 to 108 atoms): 70 to 412 s each on 4 vCPUs (AMD EPYC, Intel Xeon).", "r²SCAN relaxations of one site, in our DFT code, 2 runs (107 to 108 atoms): 85 to 577 s each on 8 vCPUs (AMD EPYC, AMD EPYC 9755)."]}